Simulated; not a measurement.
{"property": "capture of carriers at a defect's level", "host": "4H-SiC", "formula": "SiC", "space_group": "P6_3mc", "defect": "B on a site of C next to an interstitial F", "symbol": "B_C–F_i", "level": "(+1/0)", "lies_on": "the quasi-cubic site of C", "series": ["Capture at the levels of B_C–F_i in 4H-SiC", "Capture at the (+1/0) level of B_C in 4H-SiC, alone and with a neighbouring defect", "Capture at the (+1/0) level of F_i in 4H-SiC, alone and with a neighbouring defect"], "method": "Every value is calculated by DFT, and not measured, in our plane-wave PAW DFT code. Each is under its method's name: the screened hybrid HSE06; DD-r²SCAN, which is r²SCAN with a share of 1/ε∞ = 0.151 of unscreened exact exchange; the middle-range hybrid HISS; or plain r²SCAN, whose gap is too narrow. The cell has 160 sites, on r²SCAN's lattice, with a shifted 2×2×2 k-mesh and smooth cutoffs centred on 510 eV (HSE06 and HISS) and 570 eV (DD-r²SCAN and r²SCAN). Each charge's start came from a search of many sites, shapes and spins in r²SCAN and HSE06, on an earlier build. HSE06 relaxed those starts. To find two states that a downhill path joins, one charge's structure is then given the other charge and relaxed. Each method relaxed both states at those spins, and followed each along the line through the minima, with closed shells kept unpolarised. Lower electronic states were searched for at both minima's structures, and not at the other points. The points take a looser SCF tolerance than the default, which moved a test's energy by under 0.2 meV. Where the carrier leaves its orbital on the defect, the difference of the two curves is extended as a straight line. Levels have Kumagai and Oba's correction (Phys. Rev. B 89, 195205), and count from that method's own band edges. The ions beyond the cell are added, as a second vibration that a point charge displaces, to the relaxation energies, Huang–Rhys factors, light, barriers and cross-sections. Cross-sections follow Alkauskas, Yan and Van de Walle (Phys. Rev. B 90, 075202), on each method's anharmonic curves. All take HSE06's electron–phonon coupling with the bands within 26 meV of the edge, uncorrected for the cell's charge, and a point charge's Sommerfeld factor at HSE06's harmonic mean mass. That analysis is by our own code. There is no spin–orbit coupling, dispersion term, vibrational entropy or narrowing of the gap by vibrations.", "lab_check": {"result": "This kind missed most of the marks that were set before it was compared with measurements. Only its levels passed. The figures are HSE06's, mostly for Si, Ge and GaN, and no gate oxide or silicon nitride was checked.", "levels": "Passed in HSE06 and DD-r²SCAN, and missed in the other two. 55 of 57 were found, and missed by 0.13 eV on average (10% of the gap), and by up to 0.67. DD-r²SCAN's missed by 0.13, HISS's by 0.18 and r²SCAN's by 0.28. Differences within a host missed by 0.14 eV, which is 90% of their mean size, though those over 0.2 eV had the right sign in 93% of pairs. The only three in oxides (Ga₂O₃ and ZnO) were all about 0.4 eV too shallow (34 to 71% of their depth). HSE06's gaps of GaN and AlN are 8% too narrow, and the other hybrids' 5 to 16% too wide. Oxides' gaps may be further off.", "relaxation_energies": "Missed. 20 were too large by 0.17 eV on average (53% of the measured mean), as an offset and not a factor, and the other hybrids' were larger still. In GaN about 0.07 eV of that comes from how the measured ones are defined. Changes within a host were good to 28%, and those over 0.1 eV had the right sign in 96% of pairs. Ten phonon energies were 37% too low, largely as they leave out the ions beyond the cell.", "light": "Missed. All 16 energies were too low, by 0.45 eV on average (17%; DD-r²SCAN's missed by 12% and HISS's by 11%) and by up to 1.3 in ZnO, though changes over 0.2 eV within a host all had the right sign. Ten widths in GaN were within 11% on average, but their order was unreliable.", "cross_sections": "Missed badly. 30 of 44 got a value. The 16 that release under three times their relaxation energy were off by a median factor of 10, and by up to 10⁵. The other 14 were off by a median factor of about 6,000, and by up to 10¹⁰ or more, nearly all too low, as were all 7 at attractive centres.", "barriers": "Missed. The cross-sections' own had a value for only 11, which missed by 0.02 eV on average, or as much as their size. Of the 16 classical barriers on the curves, 8 were under 0.1 eV, and the rest were 0.12 to 2.3 eV. So a high barrier or a small cross-section here doesn't show that the real capture is slow."}, "known_error": "A random sample, of 69 levels of 25 defects, was repeated in HSE06 in a cell about twice as large, at one k-point. In gaps over 2 eV the levels moved by 0.3% of the gap on average, the relaxation energies by 1.5% of their mean and the barriers by 5% of theirs. In narrower gaps those were 1.3%, 7% and 27%, the last mostly in a few cases. Cross-sections typically moved under twofold, but at worst by over 10⁵ (in Ge). By the later, fuller set of those repeats, about one in nine distances between the minima, and one in seven Huang–Rhys factors, moved by 10% or more. Searching 26 crossings in all coordinates changed their barriers by about 20% of their mean, and lowered 5 by over 0.1 eV. In a small cell, VASP's HSE06 repeated 172 sums of the two relaxation energies to 0.3% of their mean in the wider gaps, and to 0.5% in the narrower. In one more it ended in another electronic state, and was 55% higher. A barrier that rests on an extended curve is rough. Searching 61 defects again, with three times the random moves, found a lower state at 7 of their 183 stable charges (4%).", "definitions": "Q is the mass-weighted distance along the straight line from the higher charge's minimum (x = 0) to the lower's (x = 1). A charge's relaxation energy is its energy at the other's structure above its own minimum. Its phonon energy is from the cell's curvature along Q about that minimum, and its Huang–Rhys factor counts the phonons in its relaxation. A barrier on the curves is the least classical energy at which the two states meet, with the carrier at its band's edge. Tunnelling or a crossing off the line can make a real activation energy far lower, and a repulsive centre's field adds to it. Marcus's is (released − λ)²/4λ, for the mean relaxation energy λ, where the two are within twofold. A capture is inverted if it releases more than the final charge's relaxation energy. Light's energies are vertical ones, between the level and that band's edge. They're given where they lie in the gap and both charges keep the carrier on the defect, and don't show that it glows. A width is at half height, for a Gaussian. It takes one vibration along the line for all those in the cell, and so is narrower than they would give wherever soft and stiff ones both take part. A cross-section is for direct capture by many phonons alone, into one final structure, and is the coefficient over √(3kT/m), with the density-of-states mass. It leaves out capture through excited or hydrogen-like states, other vibrations, Auger capture and light, so a real one can be far larger. The carrier is taken to be in its band, though many oxides trap holes by themselves. A host's atom between the sites, with an empty site beside it, has sometimes just swung aside by about 1 Å, with its bonds whole. A small v is a vacancy.", "notes_with_values_in_HSE06_unless_they_name_another_method": ["Some of these results are doubtful; see the notes after them."], "band_gap_eV": {"HSE06": 3.14, "DD-r²SCAN": 3.5, "HISS": 3.68, "r²SCAN": 2.61}, "level_above_valence_band_eV": {"HSE06": 0.52, "DD-r²SCAN": 0.67, "HISS": 0.75, "r²SCAN": 0.23}, "distance_between_the_minima_u½Å": {"HSE06": 0.96, "DD-r²SCAN": 0.98, "HISS": 1.04, "r²SCAN": 0.88}, "longest_move_of_an_atom_Å": {"HSE06": 0.11, "DD-r²SCAN": 0.11, "HISS": 0.12, "r²SCAN": 0.09}, "part_of_each_relaxation_energy_from_ions_beyond_the_cell_eV": 0.09, "states": [{"charge": 1, "net_spin_μB": 1, "structure_in_HSE06": "One B lies 0.41 Å from a 4-fold site of C, with 1 F at 1.43 Å and 3 Si at 1.92 to 2.09 Å. One F lies between the sites, with 1 B at 1.43 Å and 1 Si at 1.68 Å. Those two atoms are 1.43 Å apart.", "relaxation_energy_eV": {"HSE06": 0.48, "DD-r²SCAN": 0.49, "HISS": 0.6, "r²SCAN": 0.33}, "phonon_energy_meV": {"HSE06": 59, "DD-r²SCAN": 60, "HISS": 61, "r²SCAN": 57}, "Huang_Rhys_factor": {"HSE06": 7.3, "DD-r²SCAN": 7.5, "HISS": 9.1, "r²SCAN": 5.0}}, {"charge": 0, "net_spin_μB": 0, "structure_in_HSE06": "One B lies 0.43 Å from a 4-fold site of C, with 1 F at 1.47 Å and 3 Si at 1.90 to 1.92 Å. Those two atoms are 1.47 Å apart.", "relaxation_energy_eV": {"HSE06": 0.62, "DD-r²SCAN": 0.65, "HISS": 0.75, "r²SCAN": 0.52}, "phonon_energy_meV": {"HSE06": 73, "DD-r²SCAN": 75, "HISS": 77, "r²SCAN": 71}, "Huang_Rhys_factor": {"HSE06": 8.0, "DD-r²SCAN": 8.3, "HISS": 9.4, "r²SCAN": 6.8}}], "electron_capture": {"reaction": "B_C–F_i(+1) + e⁻ → B_C–F_i(0)", "centre": "attractive", "energy_released_eV": {"HSE06": 2.62, "DD-r²SCAN": 2.83, "HISS": 2.93, "r²SCAN": 2.38}, "Marcus's_barrier_eV": {"HSE06": 1.95, "DD-r²SCAN": 2.22, "HISS": 1.87, "r²SCAN": 2.23}, "emitted_light_eV": {"HSE06": 2.0, "DD-r²SCAN": 2.17, "HISS": 2.17, "r²SCAN": 1.86}, "its_width_at_0_K_eV": {"HSE06": 0.52, "DD-r²SCAN": 0.54, "HISS": 0.57, "r²SCAN": 0.49}, "absorbed_light_that_frees_the_carrier_eV": {"HSE06": 3.1, "DD-r²SCAN": 3.32, "HISS": 3.53}, "doubts_on_the_cross_section": "In HSE06 the capture releases over three times its relaxation energy, where one vibration gives far too little, and other routes usually take over. An attractive centre often captures much faster through its hydrogen-like states.", "direct_multiphonon_cross_section_at_300_K_cm²": {"HSE06": 2.3e-23, "DD-r²SCAN": 2.2e-24, "HISS": 8.5e-24, "r²SCAN": 1e-22}, "its_range_among_the_hybrids_in_decades": 1.0, "in_HSE06": {"coupling_eV_per_u½Å": 0.078, "coupling_taken_at": "B_C–F_i(+1)", "Sommerfeld_factor_at_300_K": 9.5, "coefficient_at_300_K_cm³_per_s": 4.5e-16, "cross_section_cm²": {"150 K": 1.1e-23, "450 K": 1.2e-22}, "its_activation_energy_near_300_K_eV": 0.08}}, "hole_capture": {"reaction": "B_C–F_i(0) + h⁺ → B_C–F_i(+1)", "centre": "neutral", "energy_released_eV": {"HSE06": 0.52, "DD-r²SCAN": 0.67, "HISS": 0.75, "r²SCAN": 0.23}, "barrier_rests_on_an_extended_curve_in": "HSE06, DD-r²SCAN, HISS and r²SCAN", "barrier_on_the_curves_eV": {"HSE06": 0.0, "DD-r²SCAN": 0.01, "HISS": 0.01, "r²SCAN": 0.02}, "Marcus's_barrier_eV": {"HSE06": 0.0, "DD-r²SCAN": 0.0, "HISS": 0.0, "r²SCAN": 0.02}, "emitted_light_eV": {"DD-r²SCAN": 0.18, "HISS": 0.15}, "absorbed_light_that_frees_the_carrier_eV": {"HSE06": 1.14, "DD-r²SCAN": 1.33, "HISS": 1.51, "r²SCAN": 0.75}, "doubts_on_the_cross_section": "A value over 2.6e-14 cm² passes what s-wave scattering allows at 300 K, so it only shows that the capture is very fast.", "direct_multiphonon_cross_section_at_300_K_cm²": {"HSE06": 4.5e-14, "DD-r²SCAN": 3.7e-14, "HISS": 4.1e-14, "r²SCAN": 2.4e-14}, "its_range_among_the_hybrids_in_decades": 0.1, "in_HSE06": {"coupling_eV_per_u½Å": 0.12, "coupling_taken_at": "B_C–F_i(+1)", "Sommerfeld_factor_at_300_K": 1.0, "coefficient_at_300_K_cm³_per_s": 4.1e-07, "cross_section_cm²": {"150 K": 6.5e-14, "450 K": 3.4e-14}, "its_activation_energy_near_300_K_eV": -0.02}}, "agreement_between_methods": {"the_level_lies": {"in the gap's lower half": "HSE06, DD-r²SCAN, HISS and r²SCAN"}, "the_lower_barrier_on_the_curves_is": {"the hole's": "HSE06, DD-r²SCAN, HISS and r²SCAN"}, "the_electron's_capture_is": {"inverted": "HSE06, DD-r²SCAN, HISS and r²SCAN"}, "the_hole's_capture_is": {"inverted": "HSE06, DD-r²SCAN and HISS", "not inverted": "r²SCAN"}, "range_of_λ_among_the_hybrids_as_percent_of_its_mean": 21}, "atoms_in_HSE06": {"orbital_that_takes_the_carrier": "By Löwdin's projections at x = 0.5 and one k-point, which can make like atoms differ, it has 34% on B1 (mostly p), 14% on Si4 (mostly p) and 10% on C6 (mostly p), and 8% on the half of the atoms that is furthest from the defect.", "bonds_and_near_distances_that_change_most_Å_from_+1_to_0": ["Si4–B1 2.093 → 1.922", "Si1–F1 1.680 → 1.628", "Si4–C4 1.864 → 1.912", "Si4–C3 1.866 → 1.914", "B1–F1 1.426 → 1.467", "C6–Si5 1.878 → 1.843"], "columns": "atom | place at x = 0, in Å from the defect's middle | move to x = 1, in Å | moments at x = 0 and 1, in μB | Bader charges likewise", "nearest_atoms": ["B1 | 0.00 -0.26 0.66 | 0.00 0.07 0.03 | 0.28 0.00 | -1.12 -1.66", "F1 | 0.00 0.26 -0.66 | -0.01 -0.02 -0.05 | 0.07 0.00 | -0.97 -0.96", "Si1 | 0.00 -0.16 -2.29 | 0.00 0.00 0.01 | 0.01 0.00 | 2.96 2.97", "Si2 | -1.68 -1.13 1.01 | 0.06 0.00 -0.02 | 0.04 0.00 | 2.75 2.73", "Si3 | 1.68 -1.13 1.02 | -0.05 0.00 -0.02 | 0.04 0.00 | 2.75 2.73", "Si4 | 0.00 1.79 1.07 | 0.00 -0.10 0.04 | 0.18 0.00 | 2.64 2.73", "C3 | -1.53 2.47 0.26 | 0.01 0.01 0.01 | 0.03 0.00 | -2.83 -2.84", "C4 | 1.54 2.47 0.27 | -0.01 0.01 0.01 | 0.02 0.00 | -2.82 -2.83", "C5 | -1.57 -1.10 2.88 | 0.01 0.01 0.00 | 0.00 0.00 | -2.85 -2.85", "C6 | 0.00 1.62 2.90 | 0.00 0.04 0.06 | 0.09 0.00 | -2.81 -2.90", "Si5 | 1.57 2.49 3.46 | -0.01 0.01 0.01 | 0.01 0.00 | 2.87 2.88"]}, "curves_in_HSE06": {"columns": "x | Q in u½Å | the cell's energy in eV above its own minimum, of B_C–F_i(+1) | of B_C–F_i(0). Brackets mark a point that the curve leaves out, as one charge's electrons are changing their state there or before it, and a dash one that wasn't obtained.", "points": ["-2.78 | -2.68 | 2.537 | (5.058)", "-1.97 | -1.90 | 1.375 | 3.603", "-1.26 | -1.21 | 0.586 | 2.313", "-0.59 | -0.57 | 0.135 | 1.258", "0.00 | 0.00 | 0.000 | 0.532", "0.25 | 0.24 | 0.025 | 0.308", "0.50 | 0.48 | 0.100 | 0.141", "0.75 | 0.72 | 0.225 | 0.036", "1.00 | 0.96 | (0.390) | 0.000", "1.49 | 1.44 | (0.664) | 0.155", "1.96 | 1.89 | (1.222) | 0.622", "2.41 | 2.33 | (2.088) | 1.424", "2.86 | 2.76 | (3.331) | 2.628"]}, "host_crystal": {"primitive_cell_Å": ["3.0779 0.0000 0.0000", "-1.5390 2.6655 0.0000", "0.0000 0.0000 10.0772"], "supercell_matrix": [[0, 4, 0], [2, -1, -1], [-5, -2, 0]], "nearest_image_Å": 12.3, "means_over_directions_in_r²SCAN": {"optical_permittivity": 6.64, "static_permittivity": 10.0, "mean_longitudinal_optical_phonon_meV": 121}, "masses_of_one_band_and_valley_in_HSE06": {"electron": {"density_of_states": 0.35, "harmonic_mean": 0.34}, "hole": {"density_of_states": 1.6, "harmonic_mean": 0.68}}}, "notes_on_the_results": {"notes_with_values_in_HSE06_unless_they_name_another_method": ["In HSE06, DD-r²SCAN and r²SCAN the carrier changes its orbital on the defect between the minima. The curves keep to one orbital, so barriers beyond that change are less sure."]}, "run_times": ["HSE06 relaxation and search for lower electronic states in our DFT code, 3 runs (161 atoms): 24 to 35 s each on one H100.", "HSE06 in our DFT code: both charges' relaxations, the points of both curves, and the searches for lower electronic states (161 atoms): 279 s on one H100.", "HSE06 relaxation of the perfect supercell, and band edges in the primitive cell, in our DFT code (160 atoms): 17 s on one H200.", "HSE06 electron–phonon couplings with the band edges in our DFT code (161 atoms): 166 s on one H100.", "DD-r²SCAN in our DFT code: both charges' relaxations, the points of both curves, and the searches for lower electronic states (161 atoms): 448 s on one H100.", "DD-r²SCAN relaxation of the perfect supercell, and band edges in the primitive cell, in our DFT code (160 atoms): 17 s on one H200.", "HISS in our DFT code: both charges' relaxations, the points of both curves, and the searches for lower electronic states (161 atoms): 370 s on one H100.", "HISS relaxation of the perfect supercell, and band edges in the primitive cell, in our DFT code (160 atoms): 24 s on one H200.", "r²SCAN in our DFT code: both charges' relaxations, the points of both curves, and the searches for lower electronic states (161 atoms): 1,509 s on 32 vCPUs (AMD EPYC 9755).", "r²SCAN relaxation of the perfect supercell, and band edges in the primitive cell, in our DFT code (160 atoms): 28 s on 32 vCPUs (AMD EPYC)."]}